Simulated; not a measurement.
{"formula": "AgSeS", "space_group": "P2/m", "property": "relaxed structure and formation energy", "method": {"name": "r²SCAN", "program": "dft", "known_error": "On compounds other than oxides and halides in our tests, it missed measured formation enthalpies by 0.06 eV per atom and volumes by 1.6% on average. Its competing phases and elements may have used one too. Put on one zero, their energies agreed within 0.13 meV per atom in nine of ten, but about one magnetic run in fifty ended in another state."}, "notes": ["A learned potential took the relaxation's first steps, and DFT finished it. No distortion of lower symmetry was looked for, except any that an order of spins or orbitals brings, so the crystal may be unstable against one.", "The hull is built from a list of measured and predicted phases of these elements, in the same method. Most of those were relaxed by a learned potential and then loosely by DFT, which in a few left the potential's cell as it was.", "In our tests the cohesive energies of 22 transition metals missed by 0.4 eV per atom on average, and a compound carries its elements' errors in proportion.", "The states at the Fermi level are averaged over about 0.1 eV.", "A label such as Ag1 counts that element's sites, in the structure's order.", "The formation energy is relative to fcc Ag, trigonal Se and orthorhombic S₈.", "Our list of phases has no other structure of this formula, so none was compared."], "structure": {"cell": {"a": 5.111, "b": 3.974, "c": 6.481, "beta": 90.75}, "sites": [["Ag", "1a", 0, 0, 0], ["Ag", "1h", 0.5, 0.5, 0.5], ["Se", "2m", 0.1768, 0, 0.611], ["S", "2n", 0.342, 0.5, 0.0918]], "relaxed_in": "r²SCAN", "before_relaxation": {"source": "a calculated one from the Alexandria database", "space_group": "P2/m", "cell": {"a": 5.102, "b": 4.049, "c": 6.551, "beta": 90.73}, "sites": [["Ag", "1a", 0, 0, 0], ["Ag", "1h", 0.5, 0.5, 0.5], ["Se", "2m", 0.1806, 0, 0.6096], ["S", "2n", 0.3398, 0.5, 0.0894]]}}, "values": {"formation_energy_eV_per_atom": -0.07, "energy_above_hull_meV_per_atom": 15, "cohesive_energy_eV_per_atom": 2.85, "band_gap_eV": 0.0, "states_at_fermi_level_per_eV_per_atom": 0.44, "unenhanced_sommerfeld_coefficient_mJ_per_K2_per_mol_of_atoms": 1.04, "density_g_per_cm3": 5.52, "volume_Å3_per_atom": 21.94, "magnetic_order": "none", "dimensions_of_bonding": 3, "is_polar": false, "nearest_neighbours_Å": {"S–S": 2.02, "Se–Se": 2.3, "Ag–Se": 2.69}, "neighbours": {"Ag1": "2 Se at 2.69 Å and 4 S at 2.71 Å [AgSe₂S₄ octahedron, angles 86 to 94°]", "Ag2": "4 Se at 2.69 Å and 2 S at 2.76 Å [AgSe₄S₂ octahedron, angles 85 to 95°]", "Se": "1 Se at 2.30 Å and 3 Ag at 2.69 Å", "S": "1 S at 2.02 Å and 3 Ag (2 at 2.71 and 1 at 2.76 Å)"}, "shortest_distances_of_other_pairs_Å": {"Ag–Ag": 3.97}, "lowest_mixture_of_other_formulas": [{"formula": "AgS2", "space_group": "Pa-3", "share_of_atoms": 0.5, "formation_energy_eV_per_atom": -0.08, "structure_is_by_analogy": true}, {"formula": "AgSe2", "space_group": "Pnnm", "share_of_atoms": 0.5, "formation_energy_eV_per_atom": -0.088, "structure_is_by_analogy": true}], "energy_above_that_mixture_meV_per_atom": 15}, "notes_on_the_results": {"notes": ["Through its 2 Se and 4 S, Ag1 shares edges with 2 Ag, and corners with 8 Ag (Ag–S/Se–Ag 113 to 118°). Through its 4 Se and 2 S, Ag2 shares edges with 2 Ag, and corners with 8 Ag (Ag–S/Se–Ag 113 to 118°).", "The relaxed crystal is itself among the listed phases, one from Alexandria.", "No lower state came from starting with parallel or opposed spins."]}, "run_times": {"relaxation_and_ground_state": ["The learned potential PET-MAD, first guess at the structure, which DFT may not use (6 atoms): 10 s on 4 vCPUs (AMD EPYC).", "r²SCAN single point, 9 runs (6 atoms): from 8 s (288 k-points, light settings) to 25 s (640 k-points) on 4 vCPUs (AMD EPYC), summing to 2.3 min.", "r²SCAN single point, 4 runs (12 atoms, spin-polarised, light settings): from 10 s (140 k-points) to 14 s (120 k-points) on 16 vCPUs, summing to 49 s.", "r²SCAN relaxation (6 atoms, 280 k-points, 6 steps): 13 s on 16 vCPUs (AMD EPYC).", "r²SCAN single point with band energies (6 atoms, 320 k-points, bands at 452 k-points): 13 s on 16 vCPUs (AMD EPYC).", "Together these used 30 vCPU-minutes."]}}